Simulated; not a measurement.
{"formula": "TiIn", "space_group": "Pmma", "property": "magnetic ground state among collinear orders", "method": {"name": "r²SCAN", "program": "dft", "known_error": "On metals with no moment on V to Ni or in an f shell in our tests, it told rightly whether a magnet has a net moment or is an antiferromagnet in 4 of 7, gave moments to 7 of 18 that have no magnetic order, and made weak magnets' moments several times too large. Its competing phases and elements may have used any of our builds. Put on one zero, their energies agreed within 0.13 meV per atom in nine of ten, but about one magnetic run in fifty ended in another state."}, "notes": ["The moments are spins alone, and a site's is that within a sphere whose radius is about 0.4 of its atom's shortest bond.", "r²SCAN can give a metal moments that are too large, or that the real one lacks, and can choose the wrong order."], "caution": "Some of these results are doubtful; see the notes after them.", "values": {"magnetic_order": "antiferromagnetic", "kind_of_order_is_decided_in_this_method": true, "net_moment_μB_per_formula_unit": 0.0, "site_moments_μB": {"Ti": [1.11, -1.11]}, "list_of_orders": [{"order": "the ground state's order (spins opposed in none of the Ti–Ti pairs at 2.87 Å, all at 3.03 Å and none at 4.47 Å)", "energy_meV_per_magnetic_atom": -6.4}, {"order": "spins opposed in none of the Ti–Ti pairs at 2.87 Å, none at 3.03 Å and all at 4.47 Å", "energy_meV_per_magnetic_atom": -5.8}, {"order": "spins opposed in none of the Ti–Ti pairs at 2.87 Å, all at 3.03 Å and all at 4.47 Å", "energy_meV_per_magnetic_atom": -3.4}, {"order": "parallel spins", "energy_meV_per_magnetic_atom": 0}, {"order": "spins opposed in all of the Ti–Ti pairs at 2.87 Å, none at 3.03 Å and all at 4.47 Å (0.8 μB on Ti)", "energy_meV_per_magnetic_atom": 61}]}, "structure": {"cell": {"a": 4.858, "b": 3.033, "c": 5.286}, "sites": [["Ti", "2e", 0.25, 0, 0.1449], ["In", "2f", 0.25, 0.5, 0.6656]], "relaxed_in": "r²SCAN", "starting_structure": "a guess, made by putting other elements into a known structure and scaling its cell"}, "ground_state": {"method": "r²SCAN", "program": "dft", "energy_above_hull_meV_per_atom": 42}, "notes_on_the_results": {"notes": ["By their coarse meshes of k-points, the list's energies can be several meV off.", "The crystal's relaxation began in space group Cmcm with 4 atoms in the primitive cell, and didn't keep that symmetry.", "The crystal lies 42 meV per atom above another structure of this formula, one from the Materials Project in space group P4/mmm.", "Spins are parallel out to 2.87 Å, and opposed in all of the Ti–Ti pairs at 3.03 Å and in all at 4.18 Å. The spins form alternating (010) layers, 3.0 Å apart.", "This is the lowest state found from 23 collinear starts. The list's distances and energies, per Ti, are from rougher runs with fewer k-points, on one structure close to the final one. With the two compared states relaxed and with the full k-points, this state lies 173 meV per Ti below parallel spins. In the list, the lowest state with parallel spins has a net 1.1 μB per formula unit, and the compared run has 0.2. The list leaves out further states, from +78 up.", "A start with parallel spins that is relaxed from this order's structure ends 4.7 meV per Ti above it. So the larger difference holds a change of structure, and isn't only a coupling of the spins.", "Parallel spins lie far closer to this order in the list, so they have a lower state than the one that was relaxed. The final difference is then too large for a coupling of the spins."]}}